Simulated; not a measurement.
{"formula": "ZrSi", "space_group": "Cmcm", "property": "barrier to an atom's migration", "of": {"atom": "Si", "mechanism": "interstitial", "path": "the easiest"}, "method": {"name": "r²SCAN in a supercell, on paths from nudged elastic bands in the learned potential PET-MAD", "program": "The DFT code, with UPET 0.3.1 and ASE 3.30 for the paths"}, "notes": ["The barrier is the least energy, above the lowest form of one isolated interstitial, at which the hops that were found join into an endless path. The energy to make the interstitial, its binding to other defects, and zero-point motion are left out.", "The supercell has 48 atoms and repeats every 9.9 Å, with the crystal's lattice held. The interstitial is neutral, since the crystal is a metal.", "The potential's own values, the hops' lengths and the size corrections come from structures that the learned potential PET-MAD relaxed and DFT didn't. The potential was trained on r²SCAN.", "Each energy has its own size correction, for the strain between the defect and its periodic copies, which the potential finds in a cell of 288 atoms.", "Fixed settings of the search for hops, unless a run says otherwise: BFGS relaxes the defect's forms to 0.015 eV/Å or for 150 steps, whichever comes first. A band starts with 5 to 9 images between its ends, and has springs of 1 eV/Å² and the improved tangent. FIRE moves it to 0.3 eV/Å or for 25 steps, and then, with its top image climbing and looser limits for the others, to 0.04 eV/Å or for 80 steps. A band that passes a resting place is split there. A top image that hasn't settled is then moved on its own, by BFGS. A hop is given up if its ends relax to other places, if over 0.12 eV/Å is left on its top image, or if an atom jumps over 2.2 Å between images. In a larger cell BFGS relaxes each form and saddle to 0.01 eV/Å or for 110 steps, with a saddle kept from moving along its band. Any band still running 120 minutes into the search is stopped, and so is any relaxation at 180 minutes.", "Fixed settings of DFT's correction of a hop: it takes up to 10 quasi-Newton steps, which start from the potential's force constants and move no atom over 0.2 Å. They end once the next is predicted to change the energy by under 0.02 eV, or 0.06 after the last that is allowed, and that change is added. A saddle whose first forces reach 0.15 eV/Å (rms) is also tested by a step off it, if any step is left."], "caution": "Some of these results are doubtful; see the notes after them.", "values": {"barrier_eV": 1.37, "path_crosses_the_crystal": "along a", "hops_calculated_in_DFT": [{"between": "form A and form B", "atoms_move_by_Å": [2.64, 2.13], "saddle_above_the_lowest_form_eV": 1.37}, {"between": "form A and form A", "atoms_move_by_Å": [2.13, 2.12], "saddle_above_the_lowest_form_eV": 1.37}, {"between": "form B and form B", "atoms_move_by_Å": [2.65, 2.64], "saddle_above_the_lowest_form_eV": 1.37}], "energy_above_the_lowest_form_eV": {"form A": 0.0, "form B": 0.1}, "neighbours_of_the_atom_that_moves_farthest": {"at_the_limiting_saddle": "2 Si at 2.35 to 2.52 Å and 4 Zr at 2.44 to 2.65 Å", "nearest_other_atom_there": "Si at 2.81 Å", "nearest_Si_when_it_is_on_its_lattice_site": "2 at 2.44 Å"}, "size_correction_in_the_barrier_eV": -0.15, "by_the_learned_potential_alone": {"barrier_eV": 1.29, "energies_along_the_limiting_hop_without_size_correction_eV": [0.0, 0.65, 1.44, 1.1, 0.34, 0.05, 0.02], "limiting_hop_bows_by_Å": 0.6}}, "structure": {"cell": {"a": 3.768, "b": 9.945, "c": 3.761}, "sites": [["Zr", "4c", 0, 0.1451, 0.25], ["Si", "4c", 0, 0.4221, 0.25]], "relaxed_in": "r²SCAN", "starting_structure": "a measured one from the Crystallography Open Database"}, "ground_state": {"method": "r²SCAN", "program": "dft", "energy_above_hull_meV_per_atom": 0, "magnetic_order": "none"}, "notes_on_the_results": {"notes": ["As the potential relaxes it, without DFT, the interstitial can rest in several forms. Form A is at (0.00, 0.18, 0.75), with 2 Si at 2.25 Å and 4 Zr at 2.37 to 2.60 Å. Form B, which is 0.05 eV higher, is at (0.00, 0.74, 0.25), with 4 Zr at 2.42 to 2.46 Å and 4 Si at 2.43 to 2.65 Å.", "On the potential's interstitial and saddle, r²SCAN found forces of 0.12 eV/Å (rms). Relaxing them in r²SCAN moved atoms by up to 0.05 Å. That took 1 step for the interstitial and 1 step for the saddle.", "Joining hops into one network in all three directions takes 2.92 eV without a size correction, by a calculation that rests partly on structures which only the potential PET-OMat relaxed.", "In the supercell the potential has 1.44 eV for the saddle that limits its own easiest path, and on the same structures, with no atom moved, a second potential, PET-OMat, has 1.38 eV.", "The search follows a limited number of forms and hops, and can miss a lower path. Of 40 candidate hops, 33 were followed to a saddle, and 14 of those proved to be several hops in a row."]}, "run_times": {"this_property": ["The learned potential PET-MAD, relaxations and nudged elastic bands for an interstitial's hops (49 atoms, at least 33 paths, minima and saddles relaxed again with 289 atoms): 59 min on 16 vCPUs (AMD EPYC).", "The learned potential PET-MAD, finite-difference Hessian to precondition DFT's steps, 5 runs (49 atoms): 29 to 35 s each on 4 vCPUs (Intel Xeon), summing to 2.8 min.", "r²SCAN single point, 12 runs (49 atoms, 72 k-points): 26 to 56 s each on 16 vCPUs, summing to 8.1 min.", "Together these used 18 vCPU-hours."]}}